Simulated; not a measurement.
{"formula": "Ge2SeS", "space_group": "Pmc2_1", "property": "refractive index and optical absorption", "method": {"name": "r²SCAN+rVV10 by independent particles, moved to HSE06's gap, without excitons, local fields, phonons or spin–orbit coupling", "program": "dft", "known_error": "In our tests on 54 crystals with direct gaps over 1.2 eV, it missed the refractive index measured below the gap by 3% on average, while Abbe numbers were about a quarter too high, and absorption near the edge was often only half the measured."}, "notes": ["Local fields would lower the index and the absorption most for light polarised perpendicular to its layers. In our tests on four layered semiconductors, that index less the one within the layers was 0.2 to 0.6 too high, so a large birefringence may be half the real one, and a small one many times too small or of the wrong sign.", "The onsets share the error of HSE06's gap. In our tests on 150 semiconductors to which it gave 1 to 4 eV, HSE06 missed the measured gap by 0.3 eV on average, and was up to about 1 eV too narrow in ionic ones.", "The remaining notes are on the crystal's structure and ground state.", "The gap in r²SCAN+rVV10 is typically 20 to 30% too narrow, by our tests."], "caution": "Some of these results are doubtful; see the notes after them.", "values": {"refractive_index_at_long_wavelengths": 3.39, "electronic_permittivity": 11.5, "refractive_index_at_589_nm": 4.26, "refractive_index_at_589_nm_by_polarisation": {"along a": 4.11, "along b": 4.22, "along c": 4.46}, "birefringence_at_long_wavelengths": 0.058, "birefringence_at_589_nm": 0.351, "abbe_number": null, "onset_of_direct_absorption_at_1_per_μm_eV": 2.01, "onset_above_band_gap_eV": 0.46, "onset_of_direct_absorption_at_10_per_μm_eV": 2.27, "direct_absorption_at_589_nm_per_μm": 3.0, "efficiency_of_an_ideal_solar_cell_0.5_μm_thick_by_direct_absorption_percent": 19.2}, "structure": {"cell": {"a": 3.703, "b": 4.499, "c": 10.748}, "sites": [["Ge", "2a", 0, 0.1086, 0], ["Ge", "2b", 0.5, 0.3558, 0.2485], ["Se", "2a", 0, 0.2617, 0.7685], ["S", "2b", 0.5, 0.2392, 0.4682]], "relaxed_in": "r²SCAN+rVV10", "starting_structure": "a calculated one from the Materials Project"}, "ground_state": {"method": "r²SCAN+rVV10", "program": "dft", "energy_above_hull_meV_per_atom": 31, "magnetic_order": "none"}, "notes_on_the_results": {"notes": ["Every transition is moved up by 0.37 eV, which makes the least direct gap 1.61 eV, as in HSE06. The band gap in HSE06 is 1.55 eV, and without phonons nothing is absorbed between the two.", "The transition across r²SCAN+rVV10's least direct gap, at Γ, is weak: its Kane energy 2|p|²/m is 0.11 eV, as a mean over polarisations (0.00 along a, 0.33 along b and 0.00 along c). The first transition at that point whose mean Kane energy is 1 eV or more lies 0.67 eV higher.", "Direct absorption that is under 1 per μm, but can still matter in a thick piece, begins at the least direct gap of 1.61 eV.", "Some polarisation reaches 1 per μm at 1.95 eV, and at 2.12 eV all of them do, a spread of 0.17 eV. By axis, it is first reached at 2.12 eV along a, 1.95 eV along b and 2.04 eV along c.", "Up to 9 eV, the mean ε₂, smoothed, has a peak of 18 at 4.6 eV.", "Light of 589 nm lies above the direct gap, so the index there is the real part of a complex one, which we haven't tested and which can change fast with the wavelength. The mean index rises by 0.4181 from 656 to 486 nm, for an Abbe number of 7.8, which doesn't count, since the crystal absorbs at or near those wavelengths.", "Sunlight (AM1.5G) offers 27.2 mA/cm² above the band gap of 1.55 eV, of which a film 500 nm thick on a mirror, with no reflection at its front, absorbs 16.8. With only the radiative loss of a perfect absorber with that gap, a film's efficiency would be 19.2%."]}, "run_times": {"this_property": ["HSE06 single point with band energies (8 atoms, 96 k-points, bands at 4 k-points): 2.5 min on 16 vCPUs (Intel Xeon).", "r²SCAN+rVV10 single point with independent-particle optics, 2 runs (8 atoms, 100 k-points): 26 s (1 k-point for the optics, 13 empty bands) and 4.2 min (35 empty bands) on 4 vCPUs (AMD EPYC).", "Together these used 58 vCPU-minutes."]}}